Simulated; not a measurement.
{"series": "H between the atoms in BP, at each charge, as a scatterer of heat", "what_changes": "the charge", "about": "These values are gathered from the members' own records, and the series may have further members that aren't given here. A pair of members is compared in the methods that have both. The methods disagree on it if two put it in opposite orders, each by more than any stated margin, and it's otherwise too close to tell if one is within that margin. Signs are counted likewise. A percentage is null where the mean size is within the margin. Agreement between methods doesn't show that they're right.", "quantities": [{"quantity": "the thermal resistivity that 1e20 defects per cm³ add at 300 K, in m K/kW", "methods_and_checks": ["Each value is from VASP's force constants in that method, our T-matrix for one defect, and phono3py's Boltzmann equation, with our own sum over the three lowest branches. HSE06 and PBEsol take part of their force constants from r²SCAN, so the three aren't independent. Scattering by free carriers is left out, and for dopants that give them the measured added resistivity is typically four times r²SCAN's. For other impurities r²SCAN's is typically off by a factor of 1.6, either way. Both missed our pass mark of 1.5. Defects nearly always lower the conductivity, so the tally of signs says little here."], "members": [{"member": "a charge of +1", "note": "It's rough in r²SCAN, for a reason that its own record gives.", "r²SCAN": 2.85}, {"member": "a charge of −1", "r²SCAN": 1.46, "HSE06": 1.34, "PBEsol": 1.21}]}, {"quantity": "the fall in the conductivity, as a mean over directions, at 300 K with 1e20 defects per cm³, in per cent", "methods_and_checks": ["Each value is from VASP's force constants in that method, our T-matrix for one defect, and phono3py's Boltzmann equation, with our own sum over the three lowest branches. HSE06 and PBEsol take part of their force constants from r²SCAN, so the three aren't independent. Scattering by free carriers is left out, and for dopants that give them the measured added resistivity is typically four times r²SCAN's. For other impurities r²SCAN's is typically off by a factor of 1.6, either way. Both missed our pass mark of 1.5. Defects nearly always lower the conductivity, so the tally of signs says little here."], "members": [{"member": "a charge of +1", "note": "It's rough in r²SCAN, for a reason that its own record gives.", "r²SCAN": 56.3}, {"member": "a charge of −1", "r²SCAN": 39.8, "HSE06": 40.8, "PBEsol": 36.6}]}]}